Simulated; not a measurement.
{"formula": "Zn2Sn2Sb3As", "space_group": "C2", "property": "infrared spectrum", "method": {"name": "r²SCAN+rVV10, from the harmonic vibrations at Γ and the Born charges, with the response to a field in r²SCAN", "program": "dft", "known_error": "In our tests of r²SCAN on 200 measured infrared and Raman lines of 41 crystals, half of the frequencies were within 1.6% and nine in ten within 7%, soft ones worst, but no intensity was compared with a measurement."}, "notes": ["By symmetry, the optical modes are 10A + 11B, seen in both Raman and infrared spectra.", "Only a few kinds of bond are examined in naming a mode's motion, so it may also stretch others.", "The lines are at their harmonic, transverse frequencies. Stability away from Γ wasn't calculated. Intensities are areas, averaged over directions and for a mole of the formula as it's written. A relative one has the largest as 100. Brackets give the direction of the field that is absorbed. Only the main shares of the kinetic energy are given.", "The remaining notes are on the crystal's structure and ground state.", "With spin–orbit coupling a gap in r²SCAN+rVV10 is usually too narrow, so it needn't be nearer the real one than the gap without."], "caution": "Some of these results are doubtful; see the notes after them.", "values": {"infrared_active_lines": 21, "strongest_line_cm-1": null}, "structure": {"cell": {"a": 13.814, "b": 6.173, "c": 6.169, "beta": 116.41}, "sites": [["Zn", "4c", 0.1188, 0, 0.8542], ["Sn", "4c", 0.1221, 0.5256, 0.3826], ["Sb", "2a", 0, 0.2395, 0], ["Sb", "4c", 0.2496, 0.2633, 0.7794], ["As", "2b", 0, 0.7847, 0.5]], "relaxed_in": "r²SCAN+rVV10", "starting_structure": "a calculated one from the Open Quantum Materials Database"}, "ground_state": {"method": "r²SCAN+rVV10", "program": "dft", "energy_above_hull_meV_per_atom": 11, "magnetic_order": "none"}, "notes_on_the_results": {"notes": ["In r²SCAN+rVV10 the least direct gap is only 0.14 eV, under our limit of 0.3 eV, below which the response to a field may not be converged. So the spectrum's numbers are only as calculated, and none but the number of lines counts as a value.", "The second strongest line, at 213 cm⁻¹, is 80% as strong as the strongest, so a small error could make them change places.", "The Born charges, as means over directions and each element's atoms, are 1.71 for Zn, 1.87 for Sn, −1.62 for Sb and −2.31 for As. A line's dipole needn't follow from the mean Born charges, since their principal values run from −2.20 to −0.98 for Sb.", "The highest longitudinal wave lies at 235 cm⁻¹.", "Spin–orbit coupling closes the gap in r²SCAN+rVV10, so these values, which leave it out, may be far off.", "The remaining notes are on the crystal's structure and ground state.", "In r²SCAN+rVV10, a gap as narrow as this crystal's is often half the real one, or less."]}, "run_times": {"this_property": ["r²SCAN+rVV10 finite-difference Γ-point phonons with their ground state (8 atoms, 180 k-points): 2.6 min on 16 vCPUs (AMD EPYC).", "r²SCAN DFPT permittivity and Born charges with their ground state (8 atoms, 180 k-points, 600-point k-mesh for the density and further k-points of its own for the field's response): 6.0 min on 16 vCPUs (AMD EPYC).", "Together these used 2.3 vCPU-hours."]}}